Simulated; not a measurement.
{"step": "CoCp2* + H* → Co(Cp)* + CpH*", "abbreviations": {"CpH": "cyclopentadiene, C5H6", "Cp": "cyclopentadienyl, C5H5"}, "face": "CoSi(100)", "about": "Part of a network of reactions for the thermal atomic layer deposition of CoSi on itself. The slab was cut from the crystal at rev-vdW-DF2's lattice (a = 4.419 Å), and is 7.5 Å thick, with its lowest 50% of atoms held and Co and Si outermost. In rev-vdW-DF2 it had the lowest surface energy, by only 1 to 3%, of 29 endings of 6 low-index faces that aren't polar, each in its smallest cell, at chemical potentials midway between those of the film's equilibria with its two neighbouring solids. In rev-vdW-DF2's tests of this slab with Cl, CO and an adatom, a finer k-mesh than the energies' moved an energy of adsorption by up to 0.008 eV (0.5%), a wider cell (where the site was the same) by 0.005 eV (0.3%), and more held layers by 0.01 eV (0.7%), where the percentages are of those energies' mean size. The clean slab has no moment in rev-vdW-DF2, but r²SCAN+rVV10 has a magnetic state that is 20 meV an atom lower, which isn't used.", "method": "Plane-wave PAW DFT in our DFT code. rev-vdW-DF2 made the structures and vibrations, from starts that learned potentials proposed, and r²SCAN+rVV10, optB88-vdW and RPBE are single points on those structures. optB88-vdW is close kin to rev-vdW-DF2, so their agreement shows little, and RPBE has no dispersion, so it binds large fragments too weakly. A star marks what is adsorbed. Each fragment is alone in its cell on a clean face, where a film that grows is crowded and rough. Energies are electronic, with no zero-point energy unless they say so. The slab is Co64Si64, with its lowest 64 atoms held, in a cell of 1.56 nm² by 27.5 Å, with a dipole correction. Its k-mesh is 2×2 shifted for structures and 2×2 shifted for energies, which are extrapolated from a Gaussian smearing of 0.2 eV. Each energy had a search for lower electronic states. rev-vdW-DF2's also tested for a magnet, and the other methods have spin only where it found one. Wavenumbers are with the slab held still, so by the reduced mass the stretch of a bond to one of its atoms is too low, by up to about half where that atom is much the lighter. Reactants and products are each at their lowest found, and apart, from runs that aren't among those timed here. For a metal complex that any cycle doses, a whole silane, H2, O2, O3 and N2O, that is only among the forms in which it lands from the gas. Atoms count as bonded within 1.22 times the sum of their covalent radii plus 0.1 Å, and hollows of different stacking aren't told apart.", "search": "The learned potential PET-MAD began 64 scans, and refined the lowest. Another learned potential climbed from 32 copies of the lowest tops. DFT tried 2 of the lowest paths, and a lower one may exist. Moves between sites and conformers are taken to be faster than the step. One calculator jumped between all these structures, which is the likely cause of any warning on its trajectory's energy.", "known_errors": ["Against 15 barriers of small molecules on Ru, Rh, Ir and NiAl, derived from measurements (three are those of functionals that match molecular beams, one of them RPBE), the mean absolute error was 0.41 eV (46% of the mean size) in rev-vdW-DF2, 0.50 (55%) in r²SCAN+rVV10, 0.35 (39%) in optB88-vdW and 0.16 (18%) in RPBE. On average rev-vdW-DF2 put the 7 from the gas 0.56 eV (77%) too low, the 5 splittings on the surface 0.29 eV (31%) too low and the 3 recombinations 0.28 eV (22%) too high. In rev-vdW-DF2, 29 differences between them of over 0.2 eV (0.87 on average) were 58% off, and 86% had the right sign. So rev-vdW-DF2 missed our pass mark (0.2 eV and 25%, with differences under 50% off and 85% right in sign). RPBE met it. Trends between faces are barely tested. No measured case had a halogen, a precursor or a large ligand, or was on Mo or a silicide.", "In all 26 whole reactions that were checked against tabulated enthalpies (of metal halides, carbonyls and RuO₄), all four methods put the way from the gaseous precursor to the film too far uphill, by a mean 1.6 to 1.9 eV a molecule (47% to 57% of the mean size). Their spread doesn't show this error, and how it's shared among the steps is unknown.", "A random 162 steps were searched again on PET-MAD alone, about three times as hard and from another seed. In rev-vdW-DF2 its top was over 0.1 eV lower (about 14% of a typical barrier) in 24, and that much higher in 11. Only 10 of the lower ones were converged saddles that lead to the products, and those were at most 0.5 eV lower.", "As a test of the program alone, VASP made r²SCAN+rVV10 single points on the same structures for 1099 steps of smaller fragments without spin. Its barriers differed from our DFT code's by a mean 0.004 eV (0.6% of their mean size), and by at most 0.03."], "outcome": "On the lowest proposed path DFT couldn't converge this step's saddle, so the barrier is only an estimate, which may be too high or too low. The top is no stationary point: DFT relaxed it with its reacting coordinates held where PET-MAD's path was highest, and with springs on any other bond within the adsorbate that was about to part. Its distances from the slab were held too, as a first relaxation slid away from that point or was otherwise unsound. ", "reaction_energy_eV": {"rev-vdW-DF2": -2.03, "r²SCAN+rVV10": -2.17, "optB88-vdW": -1.97, "RPBE": -1.29, "range": "0.88 eV, 47% of their mean size (0.20 eV without RPBE)", "signs": "agree"}, "in_rev-vdW-DF2": {"apart": {"CoCp2*": "C to 1 Co (×2)", "H*": "H to 1 Co and 1 Si", "Co(Cp)*": "Co to 3 Co and 2 Si", "CpH*": "C to 1 Co (×3); C to 1 Si"}, "at_the_top": {"bonds_to_the_slab_Å": {"C2–Co(s)": [2.15], "C4–Co(s)": [2.11], "C6–Si(s)": [2.03], "H22–Co(s)": [1.64, 1.7]}, "own_bonds_Å": {"Co1–C2": 2.12, "Co1–C4": 2.11, "C2–C4": 1.46, "C4–C6": 1.5, "C6–C8": 1.47, "C2–C10": 1.46, "C8–C10": 1.37, "Co1–C12": 2.06, "Co1–C14": 2.06, "C12–C14": 1.44, "Co1–C16": 2.1, "C14–C16": 1.43, "Co1–C18": 2.13, "C16–C18": 1.43, "Co1–C20": 2.12, "C12–C20": 1.44, "C18–C20": 1.43}, "bader_charge_e": -0.69, "bader_charges_e": {"Co1": 0.66, "C2": -0.25, "C4": -0.28, "C6": -0.45, "C8": -0.05, "C10": -0.04, "C12": -0.13, "C14": -0.13, "C16": -0.12, "C18": -0.11, "C20": -0.12}, "work_function_eV": {"clean": 4.79, "with_it": 4.31}, "d_band_centre_of_the_bonded_atoms_when_clean_eV": -1.15, "moment_of_the_cell_μB": 1.95, "largest_move_of_a_slab_atom_Å": 0.16, "wavenumbers_cm-1": "71i 13 38 52 72 86 102 119 171 216 248 303 311 330 373 430 477 563 572 592 646 673 737 758 765 776 786 790 802 805 857 860 878 881 909 919 963 981 989 1000 1004 1027 1033 1079 1098 1193 1226 1238 1281 1286 1307 1317 1340 1390 1400 1470 3009 3027 3077 3103 3110 3121 3122 3128 3134 3146"}}, "notes": ["CoCp2* is taken as it lands from the gas, with no full bond from its Co to the slab. A form with one may be much lower, and may be the one in which it lands on another face.", "Whatever has over nine atoms other than H is in a wider cell than the rest. Each energy is taken against its own cell's clean slab."], "doubts": ["Some of these results are doubtful; see the notes after them."], "notes_on_the_results": {"doubts": ["CoCp2* has a moment, but r²SCAN+rVV10 would make the whole slab a magnet. So that method ran without spin, and its energy includes rev-vdW-DF2's change with spin, of -0.00 eV.", "The top has a moment, but r²SCAN+rVV10 would make the whole slab a magnet. So that method ran without spin, and its energy includes rev-vdW-DF2's change with spin, of -0.29 eV."]}, "run_times": ["a search for a fragment's poses with the learned potential PET-MAD (149 atoms): 1,443 s on 16 vCPUs (AMD EPYC).", "a search for a step's saddles with the learned potential PET-MAD (150 atoms): 8,540 s on 16 vCPUs (AMD EPYC).", "rev-vdW-DF2 search for a saddle and its ends in our DFT code, with the learned potential PET-MAD choosing the steps (150 atoms): 45,375 s on 16 vCPUs (Intel Xeon).", "rev-vdW-DF2 relaxation of a slab in our DFT code (128 atoms): 64 s on 16 vCPUs (AMD EPYC).", "rev-vdW-DF2 single point on a slab in our DFT code, with a search for lower electronic states, 4 runs (128 to 150 atoms): 39 to 2,614 s each on 16 vCPUs (AMD EPYC, Intel Xeon).", "r²SCAN+rVV10 single point on a slab in our DFT code, with a search for lower electronic states, 2 runs (128 to 150 atoms): 226 to 1,097 s each on 16 vCPUs (AMD EPYC, Intel Xeon).", "optB88-vdW single point on a slab in our DFT code, with a search for lower electronic states, 2 runs (128 to 150 atoms): 64 to 715 s each on 16 vCPUs (AMD EPYC).", "RPBE single point on a slab in our DFT code, with a search for lower electronic states, 2 runs (128 to 150 atoms): 42 to 1,602 s each on 16 vCPUs (AMD EPYC, Intel Xeon).", "searches for saddles and their ends with a learned potential, and not DFT (150 atoms): 48 s on one shared H100.", "rev-vdW-DF2 relaxation of a held top in our DFT code, with the learned potential PET-MAD choosing the steps (150 atoms): 562 s on 16 vCPUs (AMD EPYC).", "rev-vdW-DF2 force constants of an adsorbate by finite differences in our DFT code, 4 runs (150 atoms): 2,331 to 6,502 s each on 16 vCPUs (AMD EPYC, Intel Xeon)."]}